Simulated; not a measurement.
{"formula": "Rb3Tm2ScTe6", "space_group": "C2/m", "property": "refractive index and optical absorption", "method": {"name": "r²SCAN+rVV10 by independent particles, moved to HSE06's gap, without excitons, local fields, phonons or spin–orbit coupling", "program": "our DFT code", "known_error": "We have no test with 4f electrons held in the core, and in our tests on 54 other crystals with direct gaps over 1.2 eV, it missed the refractive index measured below the gap by 3% on average."}, "notes": ["If p, d or f levels of Te form a band edge, spin–orbit coupling mixes them, which can brighten a weak or forbidden transition, though not one that parity forbids, and can shrink the spread between polarisations. The 4f electrons of Tm are held in the core, so every transition from or to them is missing, and the real crystal can absorb light below these onsets.", "Spin–orbit coupling, which is left out, may lower the onsets.", "The onsets share the error of HSE06's gap. In our tests on six semiconductors with 4f electrons in the core, HSE06's gap was narrower than the measured one, mostly an edge of absorption, by 0.35 eV on average and by up to 0.6.", "The remaining notes are on the crystal's structure and ground state.", "Tm is calculated as trivalent, with its 4f electrons held in the core, so their moment and levels are left out. Its PAW file is pslibrary's, regenerated with an added f projector that was set by agreement with VASP.", "Tm's empty 4f level may really lie below the conduction band, and narrow the gap.", "The ground state leaves out spin–orbit coupling, which may narrow its gap.", "The gap in r²SCAN+rVV10 is typically 20 to 30% too narrow, by our tests."], "values": {"refractive_index_at_long_wavelengths": 2.48, "electronic_permittivity": 6.16, "refractive_index_at_589_nm": 2.77, "refractive_index_at_589_nm_by_polarisation": {"perpendicular to the ab plane": 2.57, "along b": 2.87, "along a": 2.87}, "birefringence_at_long_wavelengths": 0.163, "birefringence_at_589_nm": 0.3, "abbe_number": null, "onset_of_direct_absorption_at_1_per_μm_eV": 2.62, "onset_above_band_gap_eV": 0.78, "onset_of_direct_absorption_at_10_per_μm_eV": 2.77, "direct_absorption_at_589_nm_per_μm": 0, "efficiency_of_an_ideal_solar_cell_0.5_μm_thick_by_direct_absorption_percent": 7.2}, "structure": {"cell": {"a": 7.6, "b": 13.163, "c": 8.787, "beta": 106.77}, "sites": [["Rb", "2a", 0, 0, 0], ["Rb", "4g", 0, 0.3306, 0], ["Tm", "4h", 0, 0.1664, 0.5], ["Sc", "2d", 0, 0.5, 0.5], ["Te", "4i", 0.2402, 0, 0.6973], ["Te", "8j", 0.2281, 0.3372, 0.6961]], "relaxed_in": "r²SCAN+rVV10", "starting_structure": "a calculated one from the Alexandria database"}, "ground_state": {"method": "r²SCAN+rVV10", "program": "our DFT code", "energy_above_hull_meV_per_atom": 1, "magnetic_order_without_4f_moments": "none"}, "notes_on_the_results": {"notes": ["Every transition is moved up by 0.62 eV, which makes the least direct gap 2.50 eV, as in HSE06. The band gap in HSE06 is 1.84 eV, and without phonons nothing is absorbed between the two.", "The transition across r²SCAN+rVV10's least direct gap, at Γ, is weak: its Kane energy 2|p|²/m is 0.32 eV, as a mean over polarisations. That is summed over the 2 transitions within about 0.03 eV of the lowest. The first transition at that point whose mean Kane energy is 1 eV or more lies 0.16 eV higher.", "Some polarisation reaches 1 per μm at 2.59 eV, and at 2.89 eV all of them do, a spread of 0.30 eV. The first polarisation lies along b and the last perpendicular to the ab plane, 90° apart.", "Up to 10 eV, the mean ε₂, smoothed by 0.1 eV, has peaks of 7.3 at 3.3 eV, 6.6 at 4.2 eV, 7.2 at 5.5 eV and 7.8 at 6.7 eV.", "The mean index rises by 0.4014 from 656 to 486 nm, for an Abbe number of 4.4, which doesn't count, since the crystal absorbs at or near those wavelengths.", "Sunlight (AM1.5G) offers 18.7 mA/cm² above the band gap of 1.84 eV, of which a film 500 nm thick on a mirror, with no reflection at its front, absorbs 5.2 by direct transitions. With only the radiative loss of a perfect absorber with that gap, a film's efficiency would be 7.2%. With so indirect a gap a real film also absorbs with a phonon's help, as silicon does, and could be far more efficient."]}, "run_times": {"this_property": ["Our DFT code, HSE06 single point with band energies (12 atoms, 36 k-points, bands at 3 k-points): 3.7 min on 32 vCPUs (Intel Xeon).", "Our DFT code, r²SCAN+rVV10 single point with independent-particle optics (12 atoms, 45 k-points, 165 bands, k·p interpolation between the k-points): 3.4 min on 4 vCPUs (Intel Xeon).", "Our DFT code, r²SCAN+rVV10 single point with independent-particle optics (12 atoms, 45 k-points, 1 k-point for the optics, 40 empty bands): 92 s on 4 vCPUs (Intel Xeon).", "Together these used 2.3 vCPU-hours."]}}